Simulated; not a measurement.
{"formula": "TiPd4Au2", "space_group": "C2/m", "property": "Mössbauer parameters", "of": {"nucleus": "197Au"}, "method": {"name": "r²SCAN", "program": "dft", "known_error": "Those of linear gold(I) were 11 to 38% too small, and those of square-planar gold(III) up to 1.9 mm/s off, most of all where the measured one is near zero."}, "notes": ["Spin–orbit coupling is left out, which can move the gradients at and beside Au. In our tests it moved some heavy elements' by next to nothing, and Bi's in Bi₂Se₃ by over half."], "values": {"sites": {"Au": {"isomer_shift_mm_per_s": null, "quadrupole_splitting_mm_per_s": 0.71, "Vzz_1e21_V_per_m2": 6.55, "asymmetry": 0.34, "Vzz_axis": "along its bonds to Pd and Ti"}}}, "structure": {"cell": {"a": 9.015, "b": 3.86, "c": 6.338, "beta": 97.59}, "sites": [["Ti", "2a", 0, 0, 0], ["Pd", "4i", 0.2892, 0, 0.8661], ["Pd", "4i", 0.4307, 0, 0.2745], ["Au", "4i", 0.1433, 0, 0.4234]], "relaxed_in": "r²SCAN", "starting_structure": "a calculated one from the Alexandria database"}, "ground_state": {"method": "r²SCAN", "program": "dft", "energy_above_hull_meV_per_atom": 43, "magnetic_order": "none"}, "notes_on_the_results": {"notes": ["The parameters are for atoms at rest. Velocities are for the γ ray of 77.3 keV. The splitting has the sign of eQVzz, for the ground level's tabulated quadrupole moment Q of +547 mb (Stone, IAEA, INDC(NDS)-0833, 2021).", "At Au the isomer shift comes out as +1.51 mm/s.", "By Löwdin's projections in the DFT code, Au's d orbitals hold 9.70 electrons, and dxy + dx²−y² − (dxz + dyz)/2 − dz² is +0.04, with z along the axis of Vzz. These counts move charge from anions to cations, so they compare only between sites with like neighbours, and to about 0.03 electron. A positive imbalance makes Vzz more positive, but uneven p orbitals, which aren't counted, often outweigh it.", "The isomer shift is against a source in Pt, from the density at the nucleus by a straight line that is fitted to the measured shifts of 12 sites. It misses those by nearly a fifth of their range, so the shift isn't given as a value."]}, "run_times": {"this_property": ["r²SCAN single point with electric field gradients (7 atoms, 3,750 k-points): 46 s on 16 vCPUs (Intel Xeon).", "r²SCAN single point with electric field gradients on a coarser k-mesh as a check (7 atoms, 1,920 k-points): 2.2 min on 4 vCPUs (Intel Xeon).", "r²SCAN single point (7 atoms, 810 k-points): 93 s on 4 vCPUs (Intel Xeon).", "Together these used 27 vCPU-minutes."]}}